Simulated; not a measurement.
{"formula": "Ta3Mo2Ir", "space_group": "P4/mmm", "property": "plasma frequency and Fermi velocity", "method": {"name": "r²SCAN", "program": "The DFT code and BoltzTraP2 26.3.1", "known_error": "In our tests on 28 metals, its plasma frequencies missed the measured ones by 13% in the median and were mostly too high, most of all in the magnets Fe and FeSn, at 1.7 and 2.6 times the measured."}, "notes": ["BoltzTraP2 interpolated the bands from 1265 irreducible k-points. The sums over the Fermi surface are at 300 K, without spin–orbit coupling. The plasma frequency is Drude's, unscreened. All electrons are taken to have one mean free path λ, which isn't calculated. Correlations that make electrons heavier are left out."], "values": {"plasma_frequency_eV": 4.31, "rms_fermi_velocity_1e5_m_per_s": 4.1, "resistivity_times_mean_free_path_1e-16_ohm_m2": 12.7, "lowest_plasma_frequency_eV": 3.75, "highest_plasma_frequency_eV": 4.56, "resistivity_times_mean_free_path_along_best_axis_1e-16_ohm_m2": 11.6, "resistivity_times_mean_free_path_along_worst_axis_1e-16_ohm_m2": 16.0}, "structure": {"cell": {"a": 3.222, "c": 9.535}, "sites": [["Ta", "1a", 0, 0, 0], ["Ta", "2g", 0, 0, 0.3311], ["Mo", "2h", 0.5, 0.5, 0.1708], ["Ir", "1d", 0.5, 0.5, 0.5]], "relaxed_in": "r²SCAN", "starting_structure": "a calculated one from the Alexandria database"}, "ground_state": {"method": "r²SCAN", "program": "dft", "energy_above_hull_meV_per_atom": 60, "magnetic_order": "none"}, "notes_on_the_results": {"notes": ["The plasma frequency is 4.56 eV in the ab plane and 3.75 along c, with a root mean square of 4.31. On their own k-mesh, these sums have 0.70 states per eV and atom at the Fermi level.", "The resistivity times λ is 11.6 × 10⁻¹⁶ Ω m² in the ab plane and 16.0 along c, with a harmonic mean of 12.7.", "The remaining notes are on the crystal's structure and ground state.", "The crystal lies 60 meV per atom above another structure of this formula, one built by analogy with a form of Ta₃Mo₂Al, in space group Cmmm."]}, "run_times": {"this_property": ["r²SCAN single point with band energies, 5 runs (6 atoms, 432 k-points): from 12 s (bands at 84 k-points) to 42 s (bands at 320 k-points) on 4 vCPUs, summing to 2.0 min.", "r²SCAN single point with band energies, 2 runs (6 atoms, 432 k-points): 6 s (bands at 480 k-points) and 9 s (bands at 1,265 k-points) on 16 vCPUs (AMD EPYC).", "BoltzTraP2, band interpolation and Boltzmann transport, 4 runs (6 atoms, 7 bands): from 6 s (84 irreducible k-points) to 13 s (1,265 irreducible k-points) on 4 vCPUs (Intel Xeon), summing to 32 s.", "Together these used 14 vCPU-minutes."]}}